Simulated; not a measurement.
{"material": "amorphous SiO₂/largely crystalline HfO₂ with an oxide layer of 50% Li and 50% Lu", "family": "dipole layers between amorphous silica and largely crystalline hafnia", "design": {"dopant": "Li", "codopant": "Lu", "share": 50}, "added_cations_1e14_per_cm2": {"Li": 3.63, "Lu": 3.63}, "method": "Learned potentials made this structure. NEP89 quenched the two films, and PET-MAD relaxed them, and then, with every mass set to 25 u, melted the middle of the stack at 5000 K, held it at 3200 K for 4.5 ps, cooled it to 1400 K in 9 ps and then to 100 K, and relaxed it. r²SCAN at 500 eV (PAW, Γ point, dipole correction) then relaxed it for up to 12 steps, towards 0.12 eV/Å. Atoms tagged 0 stayed where the potentials put them, and those tagged 2 moved as one body. The undoped stacks' and crystalline oxides' values were calculated beforehand in the DFT code, with the same PAW files. A threshold shift is the vacuum step of a blank, which is the same stack with a layer of HfO₂, less this stack's.", "check_against_measurements": "This method missed its check: for six elements, differences between mean shifts were 0.32 V off, where 0.25 was allowed and predicting no change gives 0.44. That supports a large change's direction, and not its size. The other quantities are unchecked. No measured shift was compared for Li. No measured shift was compared for Lu.", "limits": "There is no silicon channel, gate metal or fixed charge, and the layer was put at the interface by hand. The potentials have no explicit long-range electrostatics. PET-MAD's energies favour large dipoles more than r²SCAN's do, so it probably exaggerates differences between layers. The slab's free faces can set its gap. The melt's height is fixed by an assumed volume for each oxide, which the added thickness mostly repeats.", "note": "This is one small glass. Its step scatters from glass to glass by 0.6 to 1.2 V, depending on the layer, so only the mean of many is a prediction. A state's shares are as the DFT code divides it among the atoms, and another division would give other shares.", "zero_of_the_shifts": "The blank only adds HfO₂ to HfO₂, which should shift nothing, yet its vacuum step lies 0.26 ± 0.05 V from that of the stack with no layer, for an unknown cause. So the zero of these shifts is unsure by about that much, and those from the blank were mostly more negative than the measured ones.", "threshold_shift_of_all_cells_V": {"mean": -0.632, "standard_error": 0.084, "cells": 128, "mean_from_the_stack_with_no_layer": -0.367}, "r2SCAN": {"vacuum_step_hafnia_less_silica_eV": -0.555, "slab_gap_eV": 4.479, "highest_filled_state_shares": {"Si": 0.0, "O": 0.84, "Hf": 0.04, "Lu": 0.12, "Li": 0.0}, "lowest_empty_state_shares": {"Si": 0.0, "O": 0.42, "Hf": 0.56, "Lu": 0.01, "Li": 0.01}, "threshold_shift_V": -0.712, "largest_force_left_eV_per_angstrom": 0.094, "dopants": {"Li": {"effective_coordination_number": 3.26, "oxygen_bond_angstrom": 1.934, "share_of_its_oxygens_on_Si": 0.71, "share_of_its_oxygens_on_Hf": 0.86}, "Lu": {"effective_coordination_number": 5.32, "oxygen_bond_angstrom": 2.179, "share_of_its_oxygens_on_Si": 0.16, "share_of_its_oxygens_on_Hf": 0.95}}, "Si_O_Si_bridges": 41, "oxygens_on_one_Si": 14, "O_O_bonds": 0}, "structure_from_the_learned_potentials": {"cell_angstrom": [10.5, 10.5, 28.0], "elements": "Si O Si O O O O O O Si O O Si O O O Si O O O Si O O O Si O O O O O Si O Si Si Si Si Si Si O O O O O Si Si O O O Si O O Si O Si Si O O Si O Si O O O O Si O O O O O Si O O O O Hf O O O O Hf O O Hf O Hf Hf O O O O O Hf O Hf O Hf O Hf Hf Hf O Hf O Hf O Hf O Hf O O Hf O O Hf O Hf O O O O O O Hf Hf Hf Hf O O O O Hf O O O O O O O O O Hf O O Lu O O Li Lu O Li O O O O O Li Lu Li Lu", "tags": "1101011001111011100000001111101011110001110010010010100110011011100100011222211212221212111121121112121222112221121122111211122112222222111122121111111111111111", "positions_angstrom": [[10.482, 4.754, 15.333], [9.705, 3.638, 14.345], [9.562, 9.841, 6.445], [2.151, 6.778, 13.55], [8.583, 8.67, 5.837], [9.054, 5.451, 9.668], [10.488, 2.237, 12.134], [3.155, 3.699, 8.0], [9.185, 4.072, 5.74], [3.796, 4.887, 11.281], [0.281, 0.302, 10.298], [10.135, 8.118, 10.029], [6.575, 8.273, 9.503], [2.905, 9.26, 7.733], [4.276, 0.137, 9.507], [7.137, 3.976, 10.566], [3.593, 9.194, 9.185], [1.441, 1.63, 7.436], [7.373, 2.01, 5.92], [2.531, 6.176, 7.45], [7.741, 3.559, 6.371], [5.068, 5.57, 7.73], [2.299, 7.861, 5.51], [6.284, 1.317, 8.191], [0.752, 9.231, 10.622], [1.336, 2.734, 9.752], [6.776, 9.82, 9.897], [5.245, 8.511, 13.444], [6.111, 1.533, 10.828], [8.574, 0.166, 7.462], [5.833, 0.59, 9.572], [7.752, 3.458, 8.027], [4.705, 9.802, 14.215], [8.365, 3.941, 9.488], [5.955, 3.077, 11.203], [9.934, 2.152, 13.663], [7.122, 0.737, 6.935], [2.515, 6.272, 5.833], [0.587, 4.054, 7.456], [0.931, 9.019, 12.197], [5.906, 3.138, 12.815], [3.324, 5.592, 9.873], [2.121, 0.061, 5.532], [1.067, 1.28, 5.867], [9.12, 6.891, 10.544], [4.037, 5.784, 5.356], [10.129, 0.573, 5.533], [2.658, 4.496, 12.419], [3.575, 5.255, 8.284], [0.416, 9.106, 6.957], [8.583, 1.165, 16.577], [7.108, 8.424, 6.536], [9.605, 6.594, 12.066], [5.492, 5.781, 6.17], [1.964, 9.177, 6.407], [4.902, 8.135, 9.378], [4.854, 5.754, 12.14], [1.657, 3.068, 8.172], [7.347, 8.009, 8.096], [0.116, 1.931, 10.52], [10.04, 6.179, 14.736], [6.373, 9.893, 6.377], [4.487, 3.528, 10.699], [3.978, 5.249, 14.713], [2.568, 5.251, 13.912], [0.985, 2.749, 5.158], [1.237, 5.369, 5.284], [9.303, 2.667, 9.889], [6.233, 7.219, 5.904], [6.572, 4.59, 5.844], [0.334, 4.105, 5.855], [7.509, 7.428, 10.574], [7.527, 6.929, 19.182], [2.285, 8.186, 21.022], [0.522, 3.252, 22.837], [4.034, 7.072, 21.308], [5.779, 5.666, 20.823], [0.587, 6.625, 19.038], [2.346, 6.741, 16.898], [7.538, 0.445, 22.774], [5.75, 4.8, 13.964], [4.03, 3.256, 22.835], [0.528, 0.443, 22.779], [4.027, 1.821, 21.31], [0.707, 8.864, 15.397], [0.534, 7.069, 21.315], [9.182, 5.734, 18.547], [7.525, 3.255, 22.833], [0.194, 9.785, 18.09], [5.864, 0.43, 14.41], [7.236, 6.02, 13.882], [3.506, 2.153, 15.148], [9.276, 4.405, 22.41], [2.283, 0.973, 16.971], [5.936, 5.454, 18.664], [2.272, 0.409, 20.825], [0.756, 7.998, 17.341], [10.152, 4.621, 16.93], [4.023, 7.907, 17.229], [2.276, 4.404, 22.41], [1.964, 0.251, 18.765], [5.777, 2.937, 21.015], [2.364, 0.552, 15.016], [4.026, 5.696, 22.776], [0.524, 1.819, 21.308], [4.04, 8.504, 22.837], [7.284, 8.23, 17.5], [2.147, 3.549, 17.723], [5.779, 4.406, 22.404], [7.533, 8.505, 22.834], [5.784, 8.189, 21.013], [6.998, 1.748, 15.47], [7.649, 4.508, 18.376], [9.277, 5.665, 20.829], [3.746, 2.566, 17.167], [0.544, 1.694, 19.18], [9.287, 9.657, 22.406], [9.287, 8.187, 21.021], [3.926, 1.344, 19.032], [5.39, 9.206, 17.919], [1.525, 4.485, 14.896], [0.538, 8.502, 22.842], [5.658, 1.523, 17.015], [5.929, 0.499, 18.721], [0.286, 7.708, 13.529], [7.529, 1.821, 21.304], [5.786, 9.654, 22.405], [9.147, 8.911, 13.541], [4.144, 6.787, 19.086], [5.781, 0.412, 20.823], [7.525, 5.697, 22.782], [7.533, 7.072, 21.309], [4.03, 0.445, 22.778], [2.275, 2.933, 21.025], [9.282, 0.412, 20.818], [2.27, 5.661, 20.827], [6.489, 3.603, 15.371], [7.661, 9.765, 18.652], [7.397, 1.761, 19.264], [7.579, 8.94, 15.667], [0.528, 5.694, 22.787], [2.285, 9.654, 22.41], [5.82, 6.765, 17.042], [9.276, 2.939, 21.016], [2.494, 5.38, 18.609], [2.295, 8.919, 10.11], [8.541, 1.366, 13.932], [0.498, 2.99, 17.675], [9.41, 10.144, 15.21], [0.518, 1.221, 14.509], [4.577, 1.788, 13.502], [3.515, 0.101, 13.414], [3.84, 9.376, 15.576], [4.546, 4.199, 18.125], [9.239, 7.36, 17.312], [2.538, 8.915, 18.191], [8.903, 5.348, 13.334], [9.152, 0.757, 18.622], [3.903, 7.385, 12.728], [7.284, 8.048, 13.734]]}, "structure_after_r2SCAN": {"cell_angstrom": [10.5, 10.5, 28.0], "elements": "Si O Si O O O O O O Si O O Si O O O Si O O O Si O O O Si O O O O O Si O Si Si Si Si Si Si O O O O O Si Si O O O Si O O Si O Si Si O O Si O Si O O O O Si O O O O O Si O O O O Hf O O O O Hf O O Hf O Hf Hf O O O O O Hf O Hf O Hf O Hf Hf Hf O Hf O Hf O Hf O Hf O O Hf O O Hf O Hf O O O O O O Hf Hf Hf Hf O O O O Hf O O O O O O O O O Hf O O Lu O O Li Lu O Li O O O O O Li Lu Li Lu", "tags": "1101011001111011100000001111101011110001110010010010100110011011100100011222211212221212111121121112121222112221121122111211122112222222111122121111111111111111", "positions_angstrom": [[10.278, 4.715, 15.043], [9.424, 3.649, 14.07], [9.562, 9.841, 6.445], [1.968, 6.67, 13.19], [8.583, 8.67, 5.837], [9.016, 5.504, 9.469], [10.446, 2.247, 11.988], [3.155, 3.699, 8.0], [9.185, 4.072, 5.74], [3.812, 4.856, 11.195], [0.292, 0.309, 10.146], [10.112, 8.136, 9.938], [6.546, 8.29, 9.479], [2.905, 9.26, 7.733], [4.276, 0.143, 9.516], [7.291, 3.959, 10.632], [3.589, 9.204, 9.182], [1.441, 1.63, 7.436], [7.373, 2.01, 5.92], [2.531, 6.176, 7.45], [7.741, 3.559, 6.371], [5.068, 5.57, 7.73], [2.299, 7.861, 5.51], [6.284, 1.317, 8.191], [0.736, 9.256, 10.538], [1.396, 2.737, 9.745], [6.763, 9.826, 9.896], [5.03, 8.618, 12.797], [6.142, 1.561, 10.826], [8.574, 0.166, 7.462], [5.83, 0.612, 9.584], [7.752, 3.458, 8.027], [4.445, 9.834, 13.662], [8.409, 3.957, 9.439], [6.033, 3.113, 11.202], [9.686, 2.154, 13.421], [7.122, 0.737, 6.935], [2.515, 6.272, 5.833], [0.587, 4.054, 7.456], [0.894, 9.111, 12.115], [5.856, 3.216, 12.806], [3.287, 5.609, 9.842], [2.121, 0.061, 5.532], [1.067, 1.28, 5.867], [9.105, 6.89, 10.4], [4.037, 5.784, 5.356], [10.129, 0.573, 5.533], [2.669, 4.341, 12.252], [3.575, 5.255, 8.284], [0.416, 9.106, 6.957], [8.197, 1.15, 16.102], [7.108, 8.424, 6.536], [9.562, 6.474, 11.876], [5.492, 5.781, 6.17], [1.964, 9.177, 6.407], [4.891, 8.14, 9.338], [4.78, 5.792, 12.068], [1.657, 3.068, 8.172], [7.347, 8.009, 8.096], [0.134, 1.926, 10.411], [9.908, 6.184, 14.523], [6.373, 9.893, 6.377], [4.627, 3.596, 10.562], [3.736, 5.252, 14.574], [2.398, 5.178, 13.674], [0.985, 2.749, 5.158], [1.237, 5.369, 5.284], [9.378, 2.688, 9.718], [6.233, 7.219, 5.904], [6.572, 4.59, 5.844], [0.334, 4.105, 5.855], [7.48, 7.444, 10.556], [7.093, 6.871, 18.66], [1.88, 8.072, 20.504], [0.117, 3.138, 22.319], [3.629, 6.958, 20.791], [5.374, 5.552, 20.305], [0.193, 6.573, 18.58], [1.929, 6.632, 16.405], [7.133, 0.332, 22.256], [5.602, 4.927, 13.954], [3.625, 3.142, 22.318], [0.123, 0.33, 22.262], [3.623, 1.707, 20.793], [0.46, 8.863, 14.996], [0.129, 6.955, 20.798], [8.772, 5.684, 18.103], [7.121, 3.141, 22.315], [-0.199, 9.739, 17.498], [5.55, 0.49, 13.93], [7.098, 6.113, 13.697], [3.123, 2.114, 14.674], [8.871, 4.291, 21.892], [2.105, 0.757, 16.471], [5.546, 5.366, 18.146], [1.867, 0.295, 20.307], [0.369, 7.895, 16.891], [9.886, 4.56, 16.615], [3.631, 7.797, 16.698], [1.871, 4.29, 21.892], [1.589, 0.148, 18.244], [5.373, 2.823, 20.497], [2.055, 0.44, 14.514], [3.621, 5.582, 22.259], [0.119, 1.705, 20.79], [3.635, 8.39, 22.319], [6.888, 8.136, 16.907], [1.773, 3.374, 17.261], [5.374, 4.292, 21.886], [7.128, 8.391, 22.317], [5.379, 8.075, 20.496], [6.674, 1.809, 15.002], [7.279, 4.434, 17.961], [8.872, 5.551, 20.312], [3.401, 2.459, 16.684], [0.157, 1.586, 18.666], [8.882, 9.543, 21.888], [8.882, 8.073, 20.504], [3.552, 1.244, 18.559], [4.985, 9.087, 17.375], [1.29, 4.39, 14.557], [0.134, 8.388, 22.325], [5.294, 1.421, 16.5], [5.53, 0.378, 18.193], [0.14, 7.675, 13.29], [7.124, 1.707, 20.786], [5.382, 9.54, 21.888], [8.979, 8.86, 13.117], [3.758, 6.685, 18.547], [5.376, 0.298, 20.305], [7.12, 5.584, 22.264], [7.129, 6.958, 20.792], [3.626, 0.332, 22.261], [1.87, 2.819, 20.507], [8.877, 0.298, 20.301], [1.865, 5.547, 20.309], [6.278, 3.693, 15.312], [7.269, 9.668, 18.056], [6.986, 1.649, 18.755], [7.221, 8.904, 15.107], [0.123, 5.58, 22.269], [1.88, 9.541, 21.893], [5.436, 6.643, 16.467], [8.871, 2.825, 20.499], [2.104, 5.248, 18.095], [2.288, 8.882, 10.082], [8.268, 1.387, 13.492], [0.101, 2.889, 17.272], [9.081, 10.09, 14.823], [0.177, 1.2, 14.319], [4.173, 1.874, 13.1], [3.24, 0.149, 12.897], [3.556, 9.258, 14.966], [4.148, 4.105, 17.658], [8.842, 7.293, 16.838], [2.142, 8.793, 17.705], [8.699, 5.359, 13.141], [8.752, 0.662, 18.121], [3.642, 7.418, 12.347], [7.07, 8.058, 13.082]]}, "run_times": ["melt and quench of 2 cells with the learned potential PET-MAD, 64 runs (160 atoms): 1,886 to 5,383 s each on 4 vCPUs (AMD EPYC, Intel Xeon).", "r²SCAN relaxation, 128 runs (160 atoms): 102 to 1,441 s each on 16 vCPUs (AMD EPYC, Intel Xeon).", "HSE06 single point, 4 runs (160 atoms): 375 to 519 s each on 16 vCPUs (AMD EPYC)."]}